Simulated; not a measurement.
{"formula": "Y3ScO6", "space_group": "Ia-3", "property": "point defect", "of": {"defect": "Mg on Sc's site"}, "method": {"name": "r²SCAN supercell at one k-point, searched from several starting structures in PBEsol, relaxed in VASP, given its energies by single points in our DFT code, corrected for its size, and set against HSE06's band edges", "program": "VASP 6.6.1 for the supercells' structures, with our DFT code for their energies, our DFT code for the band edges and the permittivity, and pydefect 0.10.1 for the correction", "known_error": "Twenty-four acceptors' levels were 0.26 eV from measured ones on average, and mostly too deep, and localised holes were up to 0.8 eV too deep; formation energies were 0.5 eV off for Schottky and Frenkel pairs, nearly all in halides, and a like calculation of neutral oxygen vacancies was 0.8 eV off. All those tests but the oxygen vacancies' had VASP's energies for the supercells, and not our DFT code's. The cells weren't relaxed again in our DFT code, which would usually change the energies only slightly. A capture's relaxation and emission peak are more sensitive to that."}, "notes": ["The remaining notes are on the crystal's structure and ground state.", "The gap in r²SCAN is typically 20 to 30% too narrow, by our tests."], "caution": "Some of these results are doubtful; see the notes after them.", "values": {"host_band_gap_eV": 5.37, "stable_charges": null, "transition_levels": [{"charges": "+1/0", "above_valence_band_eV": null, "below_conduction_band_eV": null}, {"charges": "0/-1", "above_valence_band_eV": null, "below_conduction_band_eV": null}], "formation_energy_with_fermi_level_at_valence_band_top_eV": {"+1": null, "0": 2.12, "-1": 3.11}, "formation_energy_with_fermi_level_in_mid_gap_eV": 0.43, "growth_for_these_energies": {"favours_the_defect": "most", "chemical_potentials_from_elements_at_0_K_eV": {"Mg": -4.85, "Sc": -7.99}, "in_equilibrium_with": ["the phases into which the crystal would decompose, in its place", "O₂ gas at 1000 K and 1 bar", "solid Sc₂O₃ from the Materials Project", "solid MgO from the Materials Project"]}, "unpaired_electrons": {"+1": null, "0": 1, "-1": 0}, "capture_of_a_carrier": {"charge_before": 0, "captures": "electron", "zero_phonon_line_eV": 4.37, "relaxation_energy_eV": 1.23, "mean_phonon_energy_meV": 54, "huang_rhys_factor": 22.7, "classical_barrier_to_nonradiative_capture_eV": 2.01, "emission_peak_if_radiative_eV": 3.14, "emission_width_at_300_K_eV": 0.69}}, "structure": {"cell": {"a": 10.421}, "sites": [["Y", "24d", 0.2856, 0, 0.25], ["Sc", "8a", 0, 0, 0], ["O", "48e", 0.0921, 0.1357, 0.6277]], "relaxed_in": "r²SCAN", "starting_structure": "an ordered model of a disordered alloy, made by putting other elements into a structure from the Materials Project or the Crystallography Open Database and relaxing it with the learned potential PET-OMat"}, "ground_state": {"method": "r²SCAN", "program": "our DFT code", "energy_above_hull_meV_per_atom": 29, "magnetic_order": "none"}, "notes_on_the_results": {"notes": ["Charges from +3 to −1 were calculated, in a supercell of 80 atoms whose images lie 10.4 Å apart. There, at one mean-value k-point, away from Γ, VASP relaxed 14 defect structures with PBEsol, and then, with r²SCAN, the best at each charge that the defect held. A relaxation stops, often at its first step in the second functional, once it is predicted to gain under 4 meV more in the first or 8 meV in the second, and that gain is counted. One that runs out of steps may have up to 50 meV left. The size correction (after Kumagai and Oba) uses a static permittivity of 14.5.", "Aligned by the mean electrostatic potential, HSE06's valence-band top lies 0.73 eV below r²SCAN's, and its conduction-band bottom 0.30 eV above r²SCAN's, whose gap is 4.34 eV with the supercell's settings. Unless it is said below, a deep level stays put while those edges move, so its depth changes by that edge's shift.", "The formation energies and levels are from single points in our DFT code with r²SCAN, at the same k-point, on the structures that VASP relaxed: the perfect cell's and the defect's at charges of +2, +1, 0 and −1, and also as the trapped hole distorts it. The elements' energies are our DFT code's too, as the chemical potentials are. The structures, the spins, the orbitals that decide which states count and the relaxation that follows a capture are VASP's. So are r²SCAN's own gap and band edges above, and the energy by which the perfect crystal traps a carrier, which therefore compares only roughly with the energies here.", "The level (+1/0) isn't settled, since if the localised hole comes out too deep, it comes out too near the valence band. At the level (0/−1) the hole is localised on a pair of O that were 2.86 Å apart. Its energy is taken from the orbital that it empties, in the distorted cell with that orbital filled, since r²SCAN would spread it out, and moves with the valence-band top from r²SCAN to HSE06.", "At a charge of −1, it has 6 O at 2.20 to 2.24 Å, where Sc had 6 O at 2.17 Å. At a charge of +1, it has 6 O at 2.02 to 2.29 Å, where Sc had 6 O at 2.17 Å, and lies 0.3 Å off the site, and two O have formed a bond of 1.56 Å. At a charge of 0 the defect has the localised hole. It is shared by two O, which close from 2.86 to 2.53 Å and hold 45% and 32% of its orbital.", "These energies put the crystal 24 meV per atom above its competing phases of other formulas, which is within the functional's error, so it is taken as level with them, which narrows the chemical potentials' range or fixes them.", "At a charge of 0 the defect can capture an electron from the conduction-band bottom, which frees 4.37 eV. The atoms then move, by 2.3 amu^½ Å in mass-weighted distance, and give 1.23 eV to phonons, so the emission peaks at 3.14 eV. Of that relaxation, 0.34 eV is the correction for the cell's size, mostly for the ions' polarisation beyond it. The motion and its forces are only those within the cell. By the forces that set off that motion, the phonons' mean energy is 54 meV, and so the Huang–Rhys factor is 23. That makes the band 0.61 eV wide at half its height in the cold, and 0.69 eV at 300 K. The two states' parabolas cross 2.0 eV up, which is the classical barrier to capture without light. Any error in HSE06's gap passes into these energies. Stiff modes rule the phonons' mean energy, so the Huang–Rhys factor is a lower bound. In our tests in GaN, this method's emission peaks were 0.15 to 0.9 eV too low.", "By this method a hole also traps itself in the perfect crystal, by 0.50 eV, so no more than the rest of its depth binds it to the defect.", "O₂ is taken as no richer than at 1000 K and 1 bar, and all else is at 0 K. With the Fermi level less than 2.25 eV below the conduction-band bottom its energy is below zero, so it would form until it had pushed the Fermi level back.", "The charge 0 is stable by only 0.29 eV, which is within this method's error, so it may not be stable at all. This Mg has no valence electron left to give once the defect's charge is −1, so at +1 the further holes are on the host's atoms. Only the nearest neighbours are listed, so longer bonds may be left out. HSE06 often makes so wide a gap too narrow, by a few tenths of an eV or, in the widest, by over 2 eV, so levels may lie further from one edge or both than is given, and one just inside the true gap may be missed. The edges' error also passes into the formation energies of charged states, and of those with a shallow or localised carrier.", "With two or more holes, this defect may have a lower structure than the search found, since two O atoms can then bond, and not every pair was tried. So the values that this is likeliest to change aren't given, and the others are for the structures that were found.", "The remaining notes are on the crystal's structure and ground state.", "The crystal lies 29 meV per atom above another structure of this formula, one built by analogy with a form of Ho₃ScO₆, in space group R-3."]}, "run_times": {"this_property": ["Our DFT code, r²SCAN single point, 7 runs: from 14 s (40 atoms, 3×3×3 k-mesh) to 98 s (80 atoms, 1 k-point, spin-polarised) on 4 vCPUs (Intel Xeon), summing to 6.9 min.", "Our DFT code, HSE06 single point with band energies (40 atoms, 2×2×2 k-mesh, bands at 1 k-point): 62 s on 16 vCPUs (AMD EPYC).", "Our DFT code, r²SCAN single point with band energies, 2 runs (40 atoms, 32 k-points): 19 s (bands at 4 k-points) and 1.8 min (bands at 12 k-points) on 4 vCPUs (Intel Xeon).", "Our DFT code, r²SCAN DFPT Γ-point phonons, permittivity and Born charges with their ground state (40 atoms, 3×3×3 k-mesh, further k-points of its own for the field's response): 97 s on 16 vCPUs (AMD EPYC).", "pydefect, finite-size charge corrections, 20 runs: 2 to 4 s each on 4 vCPUs, summing to 46 s.", "Its runs, timed or not, include those on the perfect crystal, and any on an element, but not those behind its hull of competing phases."]}}